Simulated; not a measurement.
{"formula": "ScBr3", "space_group": "R-3", "property": "lattice thermal conductivity", "of": {"temperature_K": 600}, "method": {"name": "the phonons' Boltzmann equation with three-phonon, four-phonon and isotope scattering, and wave-like tunnelling between branches, on forces from r²SCAN+rVV10", "program": "The DFT code, phono3py 4.13 and FourPhonon 1.3, with our own scripts for the force constants", "known_error": "In our test of r²SCAN+rVV10 near 300 K on 14 crystals of layers or chains, and none of molecules, it was typically a factor of 1.4 from the measured value, and mostly too high."}, "notes": ["The conductivity is a mean over directions, for the perfect lattice as it is at 0 K, whether or not that survives to this temperature.", "The force constants were fitted to the forces in 170 randomly displaced supercells, with Born charges found by perturbation theory with r²SCAN.", "Across weak bonds the value is the least sure: in three layered crystals, other random supercells moved it by 11 to 24%, and the ratio of the best direction to the worst by up to 37%.", "The strongest bonds set the cubic forces' share, which says little of a loosely held atom.", "The carriers' medians are weighted by the heat that each mode carries, and that of the free path needn't be the product of the other two. These medians follow whichever modes still carry the heat, so more scattering can raise them.", "The carriers' speed along a direction is only its part that way, and the figures that name no direction are of the mean.", "Branches are counted from the lowest at each wavevector.", "The phonons' mesh has 1,089 wavevectors, and a listed mode's share of the heat is that of all its equivalent wavevectors together. The modes nearest Γ also stand for the longer waves that the mesh misses, so their shares, and those of the lowest frequencies, depend on the mesh. The four-phonon rates are sampled at random, so the lifetime and share of a mode that is scattered mostly that way can be far off.", "Tunnelling between branches is in the conductivity, and is left out of the shares of the heat and of the medians.", "Wavevectors q are in the reciprocal axes of the conventional cell.", "The remaining notes are on the crystal's structure and ground state.", "The gap of a halide in r²SCAN+rVV10 is typically 25 to 35% too narrow, by our tests."], "caution": "Some of these results are doubtful; see the notes after them.", "structure": {"cell": {"a": 6.655, "c": 18.726}, "sites": [["Sc", "6c", 0, 0, 0.1664], ["Br", "18f", 0.0007, 0.3504, 0.4187]], "relaxed_in": "r²SCAN+rVV10", "starting_structure": "a calculated one from the Materials Cloud three-dimensional crystals database, as copied in the data set Massive Atomic Diversity"}, "values": {"conductivity_W_per_m_K": 0.9, "conductivity_by_axis_W_per_m_K": {"a": 1.2, "b": 1.2, "c": 0.36}, "isotopically_pure_conductivity_W_per_m_K": 0.9, "conductivity_in_100_nm_grains_W_per_m_K": 0.81, "conductivity_by_axis_within_one_100_nm_grain_W_per_m_K": {"a": 1.1, "b": 1.1, "c": 0.33}, "frequency_below_which_heat_is_carried_in_100_nm_grains_cm-1": {"50%": 39, "90%": 114}, "percent_of_heat_by_the_lowest_three_branches_in_100_nm_grains": 70, "lattice_thermal_diffusivity_mm2_per_s": 0.66, "isochoric_heat_capacity_MJ_per_m3_K": 1.37, "heat_carriers": {"median_free_path_nm": 7.1, "median_speed_km_per_s": 1.6, "median_lifetime_ps": 4.1, "percent_of_heat_capacity_that_carries_half_the_heat": 2.4}, "heat_carriers_along_the_best_direction": {"median_speed_km_per_s": 1.3, "median_lifetime_ps": 4.0, "percent_of_heat_capacity_that_carries_half_the_heat": 1.6}, "heat_carriers_along_the_worst_direction": {"median_speed_km_per_s": 1.3, "median_lifetime_ps": 5.7, "percent_of_heat_capacity_that_carries_half_the_heat": 0.41}, "frequency_below_which_heat_is_carried_cm-1": {"50%": 34, "90%": 107}, "percent_of_heat_by_frequency_cm-1": {"0 to 25": 30, "25 to 50": 38, "50 to 75": 11, "75 to 100": 9, "100 to 125": 3, "125 to 150": 1, "150 to 175": 0, "175 to 200": 0, "200 to 225": 0, "225 to 250": 2, "over 250": 4}, "percent_of_heat_by_branch": {"1": 18, "2": 25, "3": 30, "4": 1, "5": 4, "6": 1, "7 to 24": 21}, "modes_that_carry_the_most_heat": [{"branch": 3, "at": "q = (1/11, 0, 0)", "equivalent_wavevectors": 6, "frequency_cm-1": 17, "speed_km_per_s": 3.2, "lifetime_ps": 26, "percent_of_heat": 5.9}, {"branch": 2, "at": "q = (1/11, 0, 0)", "equivalent_wavevectors": 6, "frequency_cm-1": 10, "speed_km_per_s": 1.8, "lifetime_ps": 41, "percent_of_heat": 2.9}, {"branch": 3, "at": "q = (1/11, 0, 1/3)", "equivalent_wavevectors": 6, "frequency_cm-1": 20, "speed_km_per_s": 2.7, "lifetime_ps": 12, "percent_of_heat": 1.9}, {"branch": 3, "at": "q = (0, 1/11, 1/3)", "equivalent_wavevectors": 6, "frequency_cm-1": 20, "speed_km_per_s": 2.7, "lifetime_ps": 11, "percent_of_heat": 1.8}, {"branch": 3, "at": "q = (1/11, 1/11, 0)", "equivalent_wavevectors": 6, "frequency_cm-1": 29, "speed_km_per_s": 2.9, "lifetime_ps": 10, "percent_of_heat": 1.6}, {"branch": 3, "at": "q = (2/11, −1/11, 1/3)", "equivalent_wavevectors": 6, "frequency_cm-1": 30, "speed_km_per_s": 2.8, "lifetime_ps": 10, "percent_of_heat": 1.4}, {"branch": 1, "at": "q = (1/11, 0, 1/3)", "equivalent_wavevectors": 6, "frequency_cm-1": 12, "speed_km_per_s": 1.7, "lifetime_ps": 20, "percent_of_heat": 1.2}, {"branch": 2, "at": "q = (1/11, 0, 1/3)", "equivalent_wavevectors": 6, "frequency_cm-1": 14, "speed_km_per_s": 1.8, "lifetime_ps": 16, "percent_of_heat": 1.1}], "heat_capacity_weighted_anharmonic_linewidth_percent_of_frequency": 5.4, "cubic_forces_at_classical_thermal_displacements_percent_of_harmonic": 28, "four_phonon_percent_of_heat_carrying_phonons_scattering": 24, "tunnelling_percent_of_conductivity": 19}, "ground_state": {"method": "r²SCAN+rVV10", "program": "dft", "energy_above_hull_meV_per_atom": 0, "magnetic_order": "none"}, "notes_on_the_results": {"notes": ["The conductivity would be 28% higher without four-phonon scattering, and 2% lower in the relaxation-time approximation.", "Our own correction for the longest sound waves, which phono3py's mesh samples poorly, gives 7% of the conductivity.", "The grains' walls are taken to scatter every phonon. The conductivity in grains includes 0.17 W/(m K) of tunnelling, which was calculated again with the walls' scattering added to the modes' widths. The values by axis within one grain include tunnelling.", "Tunnelling isn't calculated again for the mean values without four-phonon scattering and with one isotope of each element, but is held at 0.17 W/(m K).", "By the fitted force constants, the lowest optical mode at Γ is 57 cm⁻¹, with 100% of its kinetic energy on Br; and the lowest mode of the waves that double the cell, at q = (0, 0, 3/2), is 22 cm⁻¹, moving the atoms mostly perpendicular to c, with 83% of its kinetic energy on Br and 17% on Sc. Under 40 cm⁻¹ the fit can be off by tens of cm⁻¹, and can hide a weak instability. A mode can be low because its atoms are heavy, so these shares needn't show which atom is held most loosely.", "At 600 K its phonons are strongly damped. Heat then also shifts their frequencies, which is left out, and can change the value by a third or more.", "A separate calculation of its harmonic spectrum, by frozen waves, found no imaginary mode at its own wavevectors."]}, "run_times": {"this_property": ["Drawing of randomly displaced supercells: 2 s on 4 vCPUs (Intel Xeon).", "r²SCAN+rVV10 single point, 78 runs: from 5 s to 12 s (both of those: 40 atoms, 4 k-points) on 16 vCPUs, summing to 11 min.", "r²SCAN+rVV10 single point, 96 runs: from 10 s (32 atoms, 2 k-points) to 17 s (32 atoms, 4 k-points) on 4 vCPUs (AMD EPYC), summing to 21 min.", "r²SCAN DFPT permittivity and Born charges with their ground state (8 atoms, 50 k-points, further k-points of its own for the field's response): 11 s on 16 vCPUs (AMD EPYC).", "phono3py and FourPhonon, phonon Boltzmann transport with three-phonon scattering and randomly sampled four-phonon processes, after a fit of force constants to given forces (8 atoms, 1,089 three-phonon q-points): 3.3 min on 16 vCPUs (AMD EPYC).", "Together these used 5.3 vCPU-hours."]}}